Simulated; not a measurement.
{"formula": "Zr2Pd2GaBi", "space_group": "I-42d", "property": "large polarons", "method": {"name": "r²SCAN, by Fröhlich's model and Feynman's solution of it, from the band masses, the Born charges and the vibrations at Γ", "program": "dft", "known_error": "In our tests on six simple semiconductors and halides, the electrons' coupling lay within 20% of the value that follows from measurements in five (listed by Devreese, arXiv:cond-mat/0004497) and was half of it in CuCl (whose measured phonon we took from memory), and holes, edges of d or f bands and compounds of Pb, Bi or Po weren't tested."}, "notes": ["Spin–orbit coupling is left out. Where an edge is made of the levels of Bi, other than s levels, it can change that carrier's mass severalfold, and the other values change with the mass.", "Masses are in electron masses, at the polar phonons' energy from each band edge, and α is the Fröhlich coupling. The model leaves out short-range forces, which can trap a carrier whatever its α.", "Here k is in the reciprocal vectors of the cell that is given.", "The remaining notes are on the crystal's structure and ground state.", "Without spin–orbit coupling, the gap in r²SCAN of a compound of Pb, Bi or Po can be far wider than the real one, as it is in PbTe and Bi₂Te₃."], "caution": "Some of these results are doubtful; see the notes after them.", "values": {"electron_frohlich_coupling": 0.163, "electron_polaron_binding_meV": 4.0, "electron_polaron_mass_m_e": 0.63, "hole_frohlich_coupling": 0.208, "hole_polaron_binding_meV": 5.2, "hole_polaron_mass_m_e": 1.0, "mean_longitudinal_polar_phonon_meV": 25}, "structure": {"cell": {"a": 6.333, "c": 12.608}, "sites": [["Zr", "8c", 0, 0, 0.2434], ["Pd", "8d", 0.2371, 0.25, 0.125], ["Ga", "4a", 0, 0, 0], ["Bi", "4b", 0, 0, 0.5]], "relaxed_in": "r²SCAN", "starting_structure": "a calculated one from the Open Quantum Materials Database"}, "ground_state": {"method": "r²SCAN", "program": "dft", "energy_above_hull_meV_per_atom": 0, "magnetic_order": "none"}, "notes_on_the_results": {"notes": ["ε∞ is 20.23 and ε₀ is 24.4, and 1/ε∞ − 1/ε₀, as a mean over directions, is 0.00847. The longitudinal polar modes that screen most lie between 20 and 28 meV.", "Electrons, at Γ: the conductivity mass is 0.61, and α uses ⟨√m⟩² = 0.66. Summed over the polar modes, α is 0.16, and with a mean phonon of 25 meV the length √(ħ/2mω) is 15.3 Å. The polaron is bound by 4.0 meV, and its mass is 0.63. With the band's anisotropy, the coupling is taken to add to the polaron's mass as α = 0.18 would in a round band. By direction and band, the masses run from about 0.45 to 1.7 or more, so one mass stands for them only roughly. Another valley at a point near k = (0.1, 0.01, 1), 0.06 eV further from the gap, is left out.", "Holes, at Γ: the conductivity mass is 0.97, and α uses ⟨√m⟩² = 1.1, over 3 bands. Summed over the polar modes, α is 0.21, and with a mean phonon of 25 meV the length √(ħ/2mω) is 11.9 Å. The polaron is bound by 5.2 meV, and its mass is 1.0. By direction and band, the masses run from about 0.25 to 3.8 or more, so one mass stands for them only roughly.", "With so narrow a calculated gap, ε∞ and a light band's mass can be far off, and the polarons' values with them."]}, "run_times": {"this_property": ["r²SCAN DFPT Γ-point phonons, permittivity and Born charges with their ground state (12 atoms, 147 k-points, 8×8×8 k-mesh for the density and further k-points of its own for the field's response): 1.8 min on 16 vCPUs (AMD EPYC).", "r²SCAN single point with band energies, 4 runs (12 atoms, 5×5×5 k-mesh): from 24 s (bands at 3 k-points) to 46 s (bands at 49 k-points) on 4 vCPUs (Intel Xeon), summing to 2.1 min.", "Together these used 38 vCPU-minutes."]}}